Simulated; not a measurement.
{"formula": "CsAg3TiSe4", "space_group": "P-43m", "property": "effective masses", "method": {"name": "r²SCAN+rVV10 without spin–orbit coupling or phonons, as the bare bands' conductivity masses, averaged over each edge's carriers at 300 K", "program": "The DFT code and BoltzTraP2 26.3.1", "known_error": "In our tests against HSE06 with spin–orbit coupling, r²SCAN's mean masses were 8% off for the electrons of 12 semiconductors and 13% off for the holes of nine, which were mostly too light."}, "notes": ["The distance to the next band is the least at one k-point, among the states within 0.1 eV of the edge.", "Spin–orbit coupling splits a degenerate valence top, and in our tests on nine cubic crystals made the holes' density-of-states mass 1.8 times lighter.", "The remaining notes are on the crystal's structure and ground state.", "r²SCAN+rVV10 puts Cu's and Ag's filled d levels too high, so such a compound's gap is typically 0.6 to 1.1 eV too narrow, and can close."], "caution": "The crystal's structure or ground state is in some doubt; see the notes after the results.", "values": {"electron_mass_mₑ": 0.49, "electron_density_of_states_mass_mₑ": 0.46, "effective_density_of_conduction_states_at_300_K_per_cm3": 7.9e+18, "conduction_bottom_at": "Γ", "distance_to_the_next_conduction_band_eV": 0.33, "hole_mass_mₑ": 0.82, "hole_density_of_states_mass_mₑ": 2.1, "effective_density_of_valence_states_at_300_K_per_cm3": 7.6e+19, "valence_top_at": "R", "distance_to_the_next_valence_band_eV": 0.0}, "structure": {"cell": {"a": 6.516}, "sites": [["Cs", "1a", 0, 0, 0], ["Ag", "3c", 0, 0.5, 0.5], ["Ti", "1b", 0.5, 0.5, 0.5], ["Se", "4e", 0.2879, 0.2879, 0.2879]], "relaxed_in": "r²SCAN+rVV10", "starting_structure": "a calculated one, made by putting other elements into a structure from the Materials Project or the Crystallography Open Database and relaxing it with the learned potential PET-OMat"}, "ground_state": {"method": "r²SCAN+rVV10", "program": "dft", "energy_above_hull_meV_per_atom": 84, "magnetic_order": "none"}, "notes_on_the_results": {"notes": ["Three bands meet at the valence top, to within 5 meV.", "The remaining notes are on the crystal's structure and ground state.", "Another structure of this formula, one from OQMD in space group P2_1/m, lies 81 meV per atom below the crystal."]}, "run_times": {"this_property": ["r²SCAN+rVV10 single point with band energies, 2 runs (9 atoms, 32 k-points): 14 s (bands at 19 k-points) and 32 s (bands at 52 k-points) on 4 vCPUs (Intel Xeon).", "r²SCAN+rVV10 single point with band energies, 4 runs (9 atoms, 32 k-points): from 10 s (bands at 87 k-points) to 32 s (bands at 320 k-points) on 16 vCPUs, summing to 94 s.", "BoltzTraP2, band interpolation and Boltzmann transport (9 atoms, 6 bands, 246 irreducible k-points): 9 s on 4 vCPUs (AMD EPYC).", "Together these used 29 vCPU-minutes."]}}